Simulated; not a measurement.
{"formula": "Mg7Si8O22(O2)", "space_group": "C2/m", "property": "point defect", "of": {"defect": "Si vacancy", "site": ["Si", "8j", 0.2062, 0.3288, 0.2451]}, "method": {"name": "r²SCAN supercell at one k-point, searched from several starting structures in PBEsol, corrected for its size, and set against HSE06's band edges", "program": "VASP 6.6.1, with our DFT code for the band edges and the permittivity, and pydefect 0.10.1 for the correction"}, "notes": ["Each charge's spin was chosen at a k-point that splits degenerate levels, and in PBEsol unless another came close there, so a higher one may be the true one. Only the nearest neighbours are listed, so longer bonds may be left out.", "The remaining notes are on the crystal's structure and ground state.", "The gap in r²SCAN is typically 20 to 30% too narrow, by our tests."], "caution": "Some of these results are doubtful; see the notes after them.", "values": {"stable_charges": null, "transition_levels": null, "formation_energy_with_fermi_level_at_valence_band_top_eV": null, "formation_energy_with_fermi_level_in_mid_gap_eV": null}, "structure": {"cell": {"a": 9.611, "b": 18.12, "c": 5.268, "beta": 100.28}, "sites": [["Mg", "2a", 0, 0, 0], ["Mg", "4g", 0, 0.1799, 0], ["Mg", "4h", 0, 0.0999, 0.5], ["Mg", "4h", 0, 0.2638, 0.5], ["Si", "8j", 0.2062, 0.3288, 0.2451], ["Si", "8j", 0.2179, 0.4155, 0.7543], ["O", "4i", 0.0673, 0, 0.6089], ["O", "4i", 0.3351, 0, 0.2918], ["O", "8j", 0.1119, 0.0896, 0.1893], ["O", "8j", 0.1178, 0.254, 0.2207], ["O", "8j", 0.1221, 0.1786, 0.7038], ["O", "8j", 0.1526, 0.3654, 0.5018], ["O", "8j", 0.157, 0.3822, -0.0025]], "relaxed_in": "r²SCAN", "starting_structure": "a calculated one from the Alexandria database"}, "ground_state": {"method": "r²SCAN", "program": "our DFT code", "energy_above_hull_meV_per_atom": 50, "magnetic_order": "none"}, "notes_on_the_results": {"notes": ["Charges from +2 to −4 were calculated, in a supercell of 78 atoms whose images lie 9.6 Å apart. There, at one mean-value k-point, away from Γ, VASP relaxed 27 defect structures with PBEsol, and then, with r²SCAN, the best at each charge that the defect held. A relaxation stops, often at its first step in the second functional, once it is predicted to gain under 4 meV more in the first or 8 meV in the second, and that gain is counted. One that runs out of steps may have up to 50 meV left. The size correction (after Kumagai and Oba) uses a static permittivity of 5.5 to 6.9 by axis. Of two sites it is on the one that is lowest at a charge of 0, by 0.33 eV in PBEsol. Its other charges were started only there, and on another site its levels may differ.", "The band edges are HSE06's, by our DFT code, 5.7 eV apart. Aligned by the mean electrostatic potential, HSE06's valence-band top lies 0.95 eV below r²SCAN's, and its conduction-band bottom 0.75 eV above r²SCAN's, whose gap is 3.98 eV with the supercell's settings. Unless it is said below, a deep level stays put while those edges move, so its depth changes by that edge's shift.", "The defect's levels aren't settled, since at a charge of +2 and −1 a run didn't finish or didn't settle, and at a charge of −4 the whole cell rearranged. Started from the same rearrangement, the perfect supercell gains nothing that matters in PBEsol, so the rearrangement is the defect's own, and reaches too far for this cell.", "The study goes on without counting those runs of the defect, so none of the numbers below is settled. That leaves no calculated state at a charge of +2, though one there may be stable. It may lie far lower, so any formation energy below may be far too high, and any charge beyond those that were calculated is a guess. As the Fermi level rises through the gap, the defect's charge goes from +1 to 0, then −1, then −3. (+1/0) lies 0.33 eV above the valence-band top and 5.35 eV below the conduction-band bottom. (0/−1) lies 1.82 eV above the valence-band top and 3.86 eV below the conduction-band bottom. (−1/−3) lies 2.49 eV above the valence-band top and 3.19 eV below the conduction-band bottom. It takes more than one electron at once (negative U), and there the charge −2 lies 0.39 eV higher.", "At a charge of 0, one O atom nearby moves 1.6 Å, into the empty site, and then has 2 O at 1.44 to 1.49 Å, while 2 other O atoms move 1.2 to 1.4 Å away from the site. At a charge of −1, with one unpaired electron and 70% of the atoms' spin on one O, one O atom nearby moves 1.4 Å, and then has 1 O at 1.38 Å, while 2 other O atoms move 1.1 to 1.3 Å away from the site. At a charge of +1, with one unpaired electron and 52% of the atoms' spin on one O, one O atom nearby moves 1.8 Å, into the empty site, and then has 1 O at 1.41 Å, while one other O atom moves 1.1 Å away from the site, and 4 atoms have between them formed 2 O–O bonds of 1.41 to 1.44 Å. At a charge of −3, with one unpaired electron and 96% of the atoms' spin on two O, one Mg atom nearby moves 2.6 Å towards the site, and then has 4 O at 1.83 to 2.00 Å, and two O have formed a bond of 1.49 Å.", "Formation energy, not settled: 2.77 eV with the Fermi level in mid-gap (4.17 eV at the valence-band top and −5.75 eV at the conduction-band bottom), with a chemical potential, counted from the element at 0 K, of −9.06 eV for Si, in equilibrium with solid SiO₂ from the Materials Project. By these energies the crystal can't form from O₂ at 1000 K and 1 bar (−1.10 eV for O), so, of the growths that its competing phases allow, the one that needs the least of that gas is taken, whether or not it is the best. Where the energy is below zero, the defect would form until it had moved the Fermi level. These energies put the crystal 49 meV per atom above its competing phases of other formulas, so it is taken as level with them, which narrows the chemical potentials' range or fixes them.", "At a charge of −2 the defect can capture a hole from the valence-band top, which frees 2.88 eV. Its luminescence isn't settled, since with the atoms held the charge of −1 didn't stay on the defect, so these numbers are only for information. The atoms then rearrange, by 16.8 amu^½ Å in mass-weighted distance, and give 1.87 eV to phonons, so the emission peaks at 1.02 eV. Of that relaxation, 0.12 eV is the correction for the cell's size, mostly for the ions' polarisation beyond it. The motion and its forces are only those within the cell. An atom moves by 1.5 Å or more, so that distance is too long if a like site lies nearer. By the forces that set off that motion, the phonons' mean energy is 24 meV, and so the Huang–Rhys factor is 76. That makes the band 0.50 eV wide at half its height in the cold, and 0.76 eV at 300 K. The two states' parabolas cross 0.14 eV up, which is the classical barrier to capture without light. Any error in HSE06's gap passes into these energies. This capture is at the level (−1/−2), 2.88 eV above the valence-band top and 2.80 eV below the conduction-band bottom. That isn't among the levels above, since the state at a charge of −2 misses being stable by 0.39 eV where it comes nearest. In that state, with two unpaired electrons and 91% of the atoms' spin on three O, one Mg atom nearby moves 1.3 Å towards the site, and then has 5 O at 2.01 to 2.31 Å, and two O have formed a bond of 1.48 Å.", "At a charge of +2, −1 and −4 at least one starting structure didn't settle, or rearranged the whole cell, and is left out. The spin isn't settled, since with three unpaired electrons the charge of −3 lies only about 0.07 eV higher than with one. (+1/0) lies inside r²SCAN's own valence band, and is in the gap only if it really stays put while that edge moves to HSE06's.", "These further numbers aren't settled. Another state at a charge of −4 isn't counted, since the whole cell rearranged. If it is counted, then by r²SCAN's own states, at +1, 0, −1, −2, −3 and −4, (−1/−4) lies 2.21 eV above the valence-band top. The formation energy in mid-gap is then 1.57 eV, under the conditions of growth that favour the defect most."], "on_the_method": {"known_error": "This sort of defect wasn't checked systematically, but donors' levels deeper than 0.1 eV were 0.4 eV from measured ones on average, and anion vacancies' 0.6 eV; formation energies were 0.5 eV off for Schottky and Frenkel pairs, nearly all in halides, and a like calculation of neutral oxygen vacancies was 0.8 eV off."}}, "run_times": {"this_property": ["Our DFT code, r²SCAN single point (39 atoms, 24 k-points): 18 s on 4 vCPUs (Intel Xeon 6975P-C).", "Our DFT code, HSE06 single point with band energies (39 atoms, 10 k-points, bands at 2 k-points): 99 s on 16 vCPUs (AMD EPYC).", "Our DFT code, r²SCAN single point with band energies (39 atoms, 45 k-points, bands at 4 k-points): 12 s on 16 vCPUs (AMD EPYC).", "Our DFT code, r²SCAN DFPT Γ-point phonons, permittivity and Born charges with their ground state (39 atoms, 24 k-points, further k-points of its own for the field's response): 6 s on one H100 GPU.", "pydefect, finite-size charge corrections, 31 runs: 2 to 4 s each on 4 vCPUs, summing to 78 s.", "Its runs, timed or not, include those on the perfect crystal, and any on an element, but not those behind its hull of competing phases."]}}